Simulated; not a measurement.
{"material": "amorphous Ge₃₅Sb₆Te₅₉", "family": "selector and phase-change alloys", "design": {"base": "Te", "second": "Sb", "second_percent": 6, "third": "Ge", "third_percent": 35, "fourth": null, "fourth_percent": 0}, "nominal_atomic_percent": {"Ge": 35.0, "Sb": 6.0, "Te": 59.0}, "method": "One cell of this glass, which learned potentials quenched from the melt and DFT then relaxed. One cell's values scatter about the glass's. The melts were cooled under a load, which was chosen to bring six trial glasses near their measured densities. So fast a quench leaves more disorder than a real glass has, and the composition may really crystallise or unmix. VASP then calculated the cells in r²SCAN+rVV10 at one k-point, without spin. A cell counts as relaxed if no force is over 0.15 eV/Å. A learned potential proposes how the ions follow a strain or a field, and directions in which it slides are pinned. That can leave one cell's modulus a fifth too high. The moduli are Voigt's averages, an upper bound. Neighbours are counted within 0.4 Å of the sum of their covalent radii but not across four-membered rings, and their means are over the atoms. The mean bond length averages each kind of bond's median. The formation energy is from the elements' crystals and molecules, whose runs had their own cutoff and k-meshes, with no correction. The electrons' responses are plain r²SCAN's. The spectrum is of independent electrons on a finer mesh, with the empty bands raised by HSE06's shift. Tauc's line is fitted where α is 100,000 to 400,000 per cm. The index is at 1550 nm, from that spectrum alone. The index leaves out the defects' absorption, below the Tauc gap or under 0.25 eV in r²SCAN. A nearly gapless cell's index can be a fifth from the others'.", "check_against_measurements": {"summary": "Against measurements on chalcogenide films and glasses, this method's mean error, and its root-mean-square error in a change, were: density 3% low and 4% (32 cases, and 1 with no value); Young's modulus 14% low and 20% (32 cases); index 7% high and 11% (18 cases); dielectric constant κ 4% high and 24% (8 cases, and 2 with no value); Tauc gap 22% low and 29% (27 cases). Over amorphous materials of all sorts, they were 1% high and 2% for 50 bond lengths, and 1% high and 13% for 53 coordination numbers. Between like materials the Tauc gap did no better than predicting no change. There were too few cases to judge dielectric constant κ. No formation energy or thermal conductivity was compared.", "properties": {"density": {"bar": "met", "least_change_taken_as_resolved": "10%"}, "Young's modulus": {"bar": "missed, with an error in a change of 20%, against a bar of 13% and 44% for predicting no change", "least_change_taken_as_resolved": "22%"}, "refractive index": {"bar": "missed, with an error in a change of 11%, against a bar of 3.5% and 22% for predicting no change", "least_change_taken_as_resolved": "13%"}, "mean bond length": {"bar": "missed, with an error in a change of 2.7% among films, against a bar of 2% and 22% for predicting no change", "least_change_taken_as_resolved": "4%"}, "mean coordination number": {"bar": "missed, with an error in a change of 13% (15% among films), against a bar of 10% and 69% for predicting no change", "least_change_taken_as_resolved": "17%"}}, "failed": {"Tauc gap, between like materials": "an error in a change of 29%, against a bar of 9% and 24% for predicting no change"}}, "atoms_in_the_cell": {"Ge": 35, "Sb": 6, "Te": 59}, "density_g_per_cm3": 5.629, "youngs_modulus_gpa": 27.514, "mean_coordination": 2.8, "mean_bond_length_angstrom": 2.755, "formation_energy_ev_per_atom": 0.045, "refractive_index": 4.731, "tauc_gap_ev": 0.321, "bulk_modulus_gpa": 21.886, "shear_modulus_gpa": 10.661, "hse06_gap_between_levels_at_gamma_ev": 0.343, "failures": ["It gave no response to a field. Its gap in r²SCAN is under 0.25 eV, which is too narrow for a finite field."], "structure_from_the_learned_potential": {"cubic_cell_side_angstrom": 14.655, "positions_angstrom": {"Ge": [[10.233, 2.118, 11.213], [6.508, 9.034, 13.487], [6.736, 11.759, 8.619], [14.367, 9.218, 8.911], [3.047, 11.381, 4.603], [1.795, 9.544, 7.659], [10.611, 6.31, 5.352], [11.978, 4.996, 12.625], [13.407, 11.316, 9.711], [7.069, 6.39, 1.722], [0.199, 12.323, 1.975], [3.544, 4.67, 6.695], [2.187, 3.646, 13.845], [6.155, 0.351, 10.373], [7.832, 13.084, 5.211], [11.743, 4.785, 1.618], [0.934, 4.363, 2.806], [9.264, 1.591, 3.119], [5.361, 5.433, 12.741], [10.92, 12.951, 2.876], [11.722, 1.313, 0.219], [6.142, 3.141, 13.615], [2.261, 2.432, 9.93], [2.976, 13.082, 9.15], [10.814, 3.3, 7.622], [2.754, 7.323, 10.658], [7.233, 5.144, 7.066], [5.819, 9.397, 8.284], [12.271, 8.07, 14.327], [7.466, 11.165, 1.158], [6.368, 6.135, 10.505], [3.748, 11.692, 1.294], [10.825, 9.017, 1.595], [13.848, 0.206, 10.013], [2.118, 0.499, 2.663]], "Sb": [[10.308, 13.233, 9.468], [4.701, 3.488, 2.784], [3.77, 7.782, 3.982], [14.391, 4.36, 6.441], [9.684, 7.576, 9.006], [5.227, 11.606, 12.45]], "Te": [[5.703, 9.294, 1.572], [5.629, 5.689, 4.616], [4.992, 6.477, 8.294], [8.587, 4.957, 9.678], [12.89, 13.169, 7.912], [13.852, 9.976, 13.553], [7.761, 12.587, 10.922], [8.473, 7.72, 6.422], [1.514, 4.652, 8.802], [12.103, 5.925, 8.078], [12.136, 11.234, 4.81], [12.732, 8.515, 7.053], [8.984, 10.364, 13.909], [3.5, 9.847, 9.658], [8.921, 11.573, 7.171], [5.424, 2.672, 7.227], [0.08, 7.822, 11.045], [9.251, 1.379, 8.641], [14.603, 14.036, 3.878], [10.258, 3.558, 13.999], [11.09, 10.661, 10.635], [3.586, 7.882, 13.206], [0.378, 2.6, 0.951], [12.612, 11.866, 0.653], [8.902, 11.19, 3.351], [12.976, 1.997, 6.79], [9.37, 3.892, 5.454], [2.739, 10.532, 13.487], [13.516, 5.707, 3.693], [7.281, 8.658, 10.596], [6.109, 1.759, 4.618], [5.109, 10.009, 5.494], [1.865, 2.932, 4.823], [4.09, 1.897, 0.045], [12.803, 8.941, 3.473], [9.713, 6.625, 2.537], [7.612, 1.24, 12.609], [12.626, 3.613, 10.581], [0.353, 12.679, 11.214], [1.33, 11.823, 6.503], [10.947, 7.329, 12.16], [4.186, 13.491, 3.71], [13.794, 5.865, 14.342], [11.506, 14.472, 11.854], [4.779, 2.928, 10.359], [3.926, 14.055, 11.655], [0.999, 1.848, 12.086], [1.796, 7.453, 6.03], [7.609, 6.581, 13.71], [1.611, 10.152, 2.707], [2.607, 5.969, 1.696], [7.259, 3.612, 1.401], [1.781, 13.593, 0.324], [9.503, 14.537, 0.881], [5.32, 13.722, 7.676], [10.185, 14.5, 5.056], [6.016, 13.118, 0.116], [11.887, 2.327, 2.807], [1.722, 0.642, 8.162]]}}, "structure_relaxed_by_dft": {"cubic_cell_side_angstrom": 14.715, "positions_angstrom": {"Ge": [[10.23, 2.127, 11.278], [6.031, 9.03, 13.772], [6.772, 11.814, 8.647], [14.485, 9.342, 8.881], [3.049, 11.488, 4.59], [1.869, 9.607, 7.631], [10.787, 6.38, 5.387], [12.166, 4.904, 12.66], [13.489, 11.403, 9.753], [7.056, 6.419, 1.762], [0.249, 12.421, 1.945], [3.568, 4.656, 6.663], [2.202, 3.648, 13.89], [6.105, 0.394, 10.394], [7.874, 13.081, 5.153], [12.014, 4.729, 1.615], [0.997, 4.315, 2.788], [9.284, 1.836, 3.33], [5.297, 5.51, 12.756], [11.005, 13.387, 2.842], [11.699, 1.206, 0.339], [6.122, 3.25, 13.663], [2.191, 2.402, 9.942], [2.774, 13.078, 9.366], [11.004, 3.259, 7.8], [2.782, 7.305, 10.782], [7.346, 5.199, 7.023], [5.837, 9.368, 8.448], [12.359, 8.084, 14.101], [7.554, 11.218, 1.355], [6.445, 6.145, 10.527], [3.81, 11.853, 1.304], [10.824, 8.699, 1.285], [13.811, 0.271, 10.018], [2.15, 0.545, 2.765]], "Sb": [[10.338, 13.181, 9.556], [4.8, 3.363, 2.822], [3.747, 7.815, 4.036], [14.452, 4.346, 6.418], [9.755, 7.619, 8.918], [5.122, 11.604, 12.393]], "Te": [[5.704, 9.354, 1.759], [5.551, 5.644, 4.641], [5.029, 6.537, 8.325], [8.683, 5.013, 9.63], [12.852, 13.207, 7.941], [13.846, 10.16, 13.543], [7.763, 12.522, 10.979], [8.558, 7.773, 6.336], [1.5, 4.655, 8.811], [12.181, 6.036, 8.004], [12.076, 11.215, 4.907], [12.732, 8.668, 7.04], [9.272, 10.154, 14.377], [3.516, 9.83, 9.762], [8.906, 11.581, 7.175], [5.522, 2.686, 7.253], [0.091, 7.871, 10.993], [9.377, 1.359, 8.76], [0.002, 14.066, 3.939], [10.442, 3.52, 14.115], [11.22, 10.697, 10.799], [3.486, 7.92, 13.448], [0.282, 2.651, 0.872], [12.719, 12.122, 0.61], [9.233, 11.34, 3.449], [13.094, 1.95, 6.801], [9.54, 3.957, 5.575], [2.64, 10.684, 13.598], [13.773, 5.828, 3.668], [7.357, 8.643, 10.696], [6.376, 1.729, 4.642], [5.054, 10.048, 5.559], [1.879, 2.865, 4.851], [4.135, 1.888, 0.034], [12.642, 9.174, 3.177], [9.763, 6.507, 2.407], [7.594, 1.36, 12.562], [12.659, 3.45, 10.558], [0.293, 12.832, 11.293], [1.242, 11.857, 6.438], [10.987, 7.156, 12.054], [4.252, 13.611, 3.725], [14.004, 6.032, 14.258], [11.468, 14.542, 11.921], [4.7, 2.884, 10.336], [3.878, 14.133, 11.707], [0.909, 1.885, 12.12], [1.829, 7.404, 6.15], [7.467, 6.746, 13.797], [1.643, 10.215, 2.662], [2.786, 5.794, 1.665], [7.314, 3.696, 1.342], [1.88, 13.747, 0.347], [9.321, 0.091, 1.101], [5.108, 13.559, 7.738], [10.122, 14.677, 5.166], [6.144, 13.056, 14.685], [12.025, 2.32, 2.888], [1.648, 0.563, 8.205]]}}, "run_times": ["melt and quench on a learned NEP in LAMMPS, and an anneal on PET-MAD-S 1.6, 6 runs (100 atoms): 1,448 to 1,961 s each on 4 vCPUs (AMD EPYC).", "r²SCAN+rVV10 relaxation in VASP, 6 runs (100 atoms): 581 to 2,192 s each on 16 vCPUs (AMD EPYC, Intel Xeon).", "r²SCAN response to a field in VASP, with no result, 3 runs: 108 to 142 s each on 16 vCPUs (AMD EPYC, Intel Xeon).", "r²SCAN+rVV10 elastic constants in VASP, 6 runs (100 atoms): 689 to 1,917 s each on 16 vCPUs (AMD EPYC, Intel Xeon).", "HSE06 levels in VASP, 4 runs (100 atoms): 178 to 356 s each on 16 vCPUs (AMD EPYC).", "r²SCAN optical spectrum in VASP, 4 runs (100 atoms): 673 to 892 s each on 16 vCPUs (AMD EPYC).", "r²SCAN response to a field in VASP (100 atoms): 4,332 s on 16 vCPUs (AMD EPYC).", "r²SCAN+rVV10 force constants in VASP (100 atoms): 734 s on 16 vCPUs (Intel Xeon)."]}